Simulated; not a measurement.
{"title": "A matched pair for the selective deposition of Si₃N₄: SiH₃(NSi₂H₆), with SiMe₃(NMe₂) as the inhibitor, on W(110) and on Si₃N₄", "precursor": "SiH₃(NSi₂H₆) [trisilylamine]", "inhibitor": "SiMe₃(NMe₂) [(dimethylamino)trimethylsilane]", "co-reactant": "NH₃ [ammonia]", "series": ["Selective deposition: each precursor, after SiMe₃(NMe₂) [(dimethylamino)trimethylsilane], on two surfaces. The first is bare W(110), and the second is amorphous Si₃N₄ with 4.3 NH₂ and 4.3 NH per nm²"], "method": "Plane-wave PAW DFT, on periodic slabs. Learned potentials quenched any glass and proposed the poses and paths, and r²SCAN+rVV10 refined the lowest, so it gives the structures, bond lengths and charges. The other functionals' energies are single points on those structures, with hybrids only where the slab has a gap. A lower pose or path may exist, and only a few sorts of first reaction were searched. On a layer those were up to three sorts at what is left of the surface, and one attack on the inhibitor.", "known_errors": "Such calculations failed our test of whether they predict a measured selectivity. A kinetic rule, which we fixed beforehand, turned their energies into a call of growth on one surface, on the other, or with no selectivity. It was right for 22 of 50 published cases (44%), where always saying “no selectivity” is right for 25. Of the 25 selective cases it got 6 and had 3 backwards, and it called 9 of the other 25 selective. Where all the functionals agreed it was right for 19 of 38. On 24 further cases it got 11, as does that same guess. This tests the slabs, the energies and that rule together, and says nothing of any one energy's accuracy. The simpler comparisons of rates that are given here weren't tested themselves, and neither they nor the methods' agreement should be read as a forecast of whether or where a film grows. Each surface is one small, ideal patch, which is taken to stay as it is. A rate is that of the most reactive site that was found, however scarce, so a face with few such sites can seem as reactive as one with many. Steps, grain boundaries, dirt, later reactions, the precursor's decomposition in the gas and the growth of nuclei are left out, so a ratio of first steps' rates isn't a film's selectivity. This method's transition states missed our check against measurements: r²SCAN+rVV10 put 18 of 19, mostly of small molecules on silicon and metals, lower against the gas than experiments do, and was off by 0.38 eV on average (76% of their mean size, or 3.7 decades in a rate at 250 °C), and rev-vdW-DF2 by 0.30 eV (59%). A second check judged r²SCAN+rVV10's mean errors by pass marks that we fixed beforehand. Its measurements are mostly of small molecules, and its desorptions mostly of weakly bound ones, near 200 K. The 55 free-energy barriers to desorption from metals were 22% off, mostly too high, which passes, but is no better than guessing one value for all (rev-vdW-DF2 was 30% off, mostly too low, and misses). Without Au and Ag r²SCAN+rVV10's error is 32%, which would miss. The 31 on bare oxides and graphite were 18% off, which passes (rev-vdW-DF2 was 29% off, and misses). The 20 prefactors of desorption were 1.5 decades off, mostly too high, which only just passes, but is no better than guessing one value for all. The 16 free-energy barriers to a first reaction on metals were 26% off, mostly too low, which misses (rev-vdW-DF2 was 26% off, mostly too low, and misses). The 14 free-energy barriers to a layer's decomposition on metals were 51% off, mostly too high, which misses, and is no better than guessing one value for all (rev-vdW-DF2 was 50% off, and misses). The worst was four times too high, in a perfect layer that left its fragments no free site, and 3 more layers gave no value. The 10 chances that a precursor reacts at a collision were 4.2 decades off, too high in 8, which misses, and is no better than guessing one value for all (rev-vdW-DF2 was 4.0 decades off, too high in 8, and misses). About half of those references are our estimates from the dose that saturates a face, whereas the calculation is for its best site. The 12 chances that H₂ or CH₄ reacts at a collision with a metal were 1.6 decades off, too high in 12, which passes (rev-vdW-DF2 was 1.0 decades off, too high in 10, and passes). The 43 full layers' densities were 27% off, which misses. On metals the outcome was right for 42 of 43 molecules that react on heating, and 18 of 27 that leave whole, which misses. Another 5 of its slowest cases hadn't ended. No rate was checked for a precursor of Mo, Ru or Hf, on a native oxide, or for any precursor on a layer. The Si₃N₄ slab isn't in its lowest form. The values here count from the slab as it was prepared, unless they say otherwise.", "definitions": "Energies are electronic ones, in eV, with no zero-point term. A binding energy, a top and a reaction energy count from the surface and the molecule apart, and are negative where they lie lower. A reaction's top is its highest saddle, or what stands in for one, and its products may lie higher still. Its barrier is that top above the whole molecule's bound state, as it's given. No barrier was searched between that state and the gas or a path's start, so the desorption barrier is taken as the binding's size. A reaction's values are those of the site where its path was followed, and its product may lie lower at another. A table of the fastest reaction's rates takes each method's own fastest at each temperature. But on a layer each reaction's way in from the gas was followed too, and gives the top where it's the harder step. A layer's loss counts from the intact layer, with any co-reactant apart. It's that of one of the better-held molecules, so a weaker one may go sooner, and the last ones later. A method that has no value for it is given r²SCAN+rVV10's in the fates. Those and the uptakes are a freshly dosed layer's, before any co-reactant. A star marks what is bound to the surface, and ·H a molecule or ligand that has taken up a hydrogen.", "rates": {"about": "Rates are by transition-state theory, from each named method's energies on r²SCAN+rVV10's structures, with a value for each temperature. The spread is the range of the methods' logarithms. rev-vdW-DF2 and optB88-vdW are close kin, so their agreement shows little. Gases are ideal, with their translation, rigid rotation, symmetry number and spin. Calculated vibrations are r²SCAN+rVV10's harmonic ones, of the whole molecule and of the surface's light atoms that it engages. A small imaginary one counts as real, and any under 50 cm⁻¹ is raised to that. Vibrations from the clean face are r²SCAN+rVV10's harmonic ones for the same sort of state without the inhibitor, so they leave out any entropy that crowding takes. Estimated vibrations come from a rule of ours, which turns a gas's rigid motions into soft vibrations and is fitted to calculated ones, so their prefactors are only typical ones. On 919 calculated states, most of them outside that fit, it misses the free energy's thermal part by 12% on average (about 13-fold in a rate at 280 °C), and by far more with bulky ligands, so it's shifted to match a like calculated state where there is one. Every site is taken to cover 0.2 nm², to match the calculated one, to ignore its neighbours and to trap each molecule that strikes it while it's empty. Desorption follows from that by detailed balance. “At once” marks a constant over kT/h, about 10¹³ s⁻¹, where this theory fails and no spread is given. A reaction's rate is how fast an unreacted site is converted for good, if that were its only reaction. A product can fall back until its by-product leaves, or until a further step uses it up, which is assumed to take a second. Only the time that a site spends unreacted is counted, so a rate can exceed that step's. A reaction with no barrier, whose product lies below the bound molecule, is taken straight from the gas, with no wait as that molecule, so its rate is an upper limit. A layer's group that leaves as a molecule counts as lost only once it's in the gas. An H atom that splits off an arriving molecule on a metal is assumed not to return. The rate includes the wait for a molecule, so it can't exceed the collisions, and methods that all reach that limit may still differ on the barrier. Tunnelling, other conformers and a weakly bound molecule's free gliding are left out, so the spread isn't the whole error. These are single steps on an ideal face, and not rates of growth.", "celsius": [150, 250, 350], "pressures_Pa": {"precursor": 10, "inhibitor": 100, "co-reactant": 100}}, "surfaces": {"W(110)": {"is": "bare W(110)", "work_function_eV": {"r²SCAN+rVV10": 4.99}}, "Si₃N₄": {"is": "amorphous Si₃N₄ with 4.3 NH₂ and 4.3 NH per nm²", "note": "This is one patch of 1.2 nm² of one glass, whose sites differ from each other and from other patches'. Its top has tetrahedra that share an edge, which may be unusually reactive.", "slab's_band_edges_from_the_vacuum_eV": {"r²SCAN+rVV10": {"highest_filled": -4.53, "lowest_empty": -0.76}, "HSE06-D3(BJ)": {"highest_filled": -5.15, "lowest_empty": -0.75}}}}, "precursor_on_the_clean_surfaces": {"W(110)": {"cell": "1.13 nm², 64 atoms before the gas, 3×3 k-points and 510 eV", "whole_molecule": {"held_by": "7 bonds between its Si and the face's W, 6 bonds between its H and the face's W and 1 bond between its N and the face's W", "shortest_distances_Å": {"its Si to the face's W": 2.52, "its H to the face's W": 1.82, "its N to the face's W": 2.26}, "its_most_stretched_bond": "Si–H, by 19%", "bader_charge_of_the_bound_molecule_e": -1.58, "binding_energy_eV": {"r²SCAN+rVV10": -6.92, "rev-vdW-DF2": -5.99, "optB88-vdW": -5.37, "spread": "1.55 eV (22%)"}, "vibrations": "calculated", "desorption": {"log10_prefactor_per_second_at_250_C": 21.5, "log10_rate_constant_per_second": {"r²SCAN+rVV10": [-62.4, -46.3, -35.5], "rev-vdW-DF2": [-51.3, -37.3, -27.9], "optB88-vdW": [-43.9, -31.4, -22.9], "spread": [18.5, 14.9, 12.6]}}}, "fastest_reaction_by_r²SCAN+rVV10_at_250_C": {"equation": "SiH₃(NSi₂H₆) → SiH₂(NSi₂H₆)* + H*", "doubts": ["Some of these results are doubtful; see the notes after them."], "sort": "scission of its Si–H bond", "lengths_at_its_top_Å": {"Si–H, parting": 1.9}, "bader_charge_of_the_gas's_atoms_at_its_end_e": -1.86, "barrier_eV": {"r²SCAN+rVV10": 0.0, "rev-vdW-DF2": 0.0, "optB88-vdW": 0.0, "spread": "0.00 eV"}, "top_eV": {"r²SCAN+rVV10": -6.92, "rev-vdW-DF2": -5.99, "optB88-vdW": -5.37, "spread": "1.55 eV (22%)"}, "reaction_energy_eV": {"r²SCAN+rVV10": -7.32, "rev-vdW-DF2": -6.37, "optB88-vdW": -5.75, "spread": "1.57 eV (21%)"}, "vibrations": "calculated", "notes_on_the_results": {"doubts": ["By r²SCAN+rVV10 at 250 °C its H could return within a second, so its rate holds only if that H is carried off."]}}, "log10_rate_of_the_fastest_reaction_per_site_per_second": {"r²SCAN+rVV10": [4.4, 4.3, 4.3], "rev-vdW-DF2": [4.4, 4.3, 4.3], "optB88-vdW": [4.4, 4.3, 4.3], "spread": [0.0, 0.0, 0.0]}, "other_reactions": [{"equation": "SiH₃(NSi₂H₆) → SiH₃* + NSi₂H₆*", "r²SCAN+rVV10": {"top_eV": -6.34, "reaction_energy_eV": -6.46}, "notes_on_the_results": {"doubts": ["At 250 °C its product mostly falls back."]}}, {"equation": "SiH₃(NSi₂H₆) → Si₃NH₇* + H* + H*, in which further bonds part too", "r²SCAN+rVV10": {"reaction_energy_eV": -5.54}, "notes_on_the_results": {"doubts": ["No barrier was found.", "Bonds other than its own changed too, and the energies include that."]}}]}, "Si₃N₄": {"cell": "1.16 nm², 105 atoms before the gas, 1×1 k-points and 510 eV", "whole_molecule": {"held_by": "no bond or hydrogen bond, going by distances", "shortest_distances_Å": {"its Si to the face's N": 2.56}, "its_most_stretched_bond": "Si–N, by 3%", "bader_charge_of_the_bound_molecule_e": -0.05, "binding_energy_eV": {"r²SCAN+rVV10": -0.69, "rev-vdW-DF2": -0.64, "optB88-vdW": -0.81, "HSE06-D3(BJ)": -0.91, "ωB97M-V": -0.79, "spread": "0.27 eV (39%)"}, "vibrations": "calculated", "desorption": {"log10_prefactor_per_second_at_250_C": 17.5, "log10_rate_constant_per_second": {"r²SCAN+rVV10": [10.5, 11.9, 12.8], "rev-vdW-DF2": [11.2, 12.4, "at once"], "optB88-vdW": [9.1, 10.7, 11.8], "HSE06-D3(BJ)": [7.9, 9.8, 11.0], "ωB97M-V": [9.4, 11.0, 12.0], "spread": [3.3, 2.6, null]}}}, "fastest_reaction_by_r²SCAN+rVV10_at_250_C": {"equation": "N–H* + SiH₃(NSi₂H₆) → N–SiH₂(NSi₂H₆)* + H₂", "doubts": ["Some of these results are doubtful; see the notes after them."], "sort": "exchange of its H with the face's N–H", "lengths_at_its_top_Å": {"N–H, parting": 1.02, "Si–H, parting": 1.5, "H–H, forming": 2.61, "Si–N, forming": 1.99}, "barrier_eV": {"r²SCAN+rVV10": 0.95, "rev-vdW-DF2": 0.97, "optB88-vdW": 1.08, "HSE06-D3(BJ)": 1.01, "ωB97M-V": 1.23, "spread": "0.28 eV (29%)"}, "top_eV": {"r²SCAN+rVV10": 0.26, "rev-vdW-DF2": 0.34, "optB88-vdW": 0.27, "HSE06-D3(BJ)": 0.09, "ωB97M-V": 0.45, "spread": "0.36 eV (138%)"}, "reaction_energy_with_the_by_product_in_the_gas_eV": {"r²SCAN+rVV10": -0.98, "rev-vdW-DF2": -0.9, "optB88-vdW": -1.07, "HSE06-D3(BJ)": -1.08, "ωB97M-V": -1.04, "spread": "0.18 eV (18%)"}, "desorption_barrier_of_the_by_product_eV": {"r²SCAN+rVV10": 0.08, "rev-vdW-DF2": 0.09, "optB88-vdW": 0.11, "HSE06-D3(BJ)": 0.11, "ωB97M-V": 0.1, "spread": "0.03 eV"}, "vibrations": "calculated and estimated", "log10_prefactor_per_second_at_250_C": 12.1, "notes_on_the_results": {"doubts": ["Another proposed path, which might be lower, came to nothing in DFT.", "Its top has no imaginary vibration among the atoms that were moved, so it's very flat, or needs more of the face to move."]}}, "log10_rate_of_the_fastest_reaction_per_site_per_second": {"r²SCAN+rVV10": [-4.6, -4.0, -3.5], "rev-vdW-DF2": [-5.5, -4.7, -4.1], "optB88-vdW": [-4.0, -3.5, -3.1], "HSE06-D3(BJ)": [-2.3, -2.1, -2.0], "ωB97M-V": [-5.5, -4.7, -4.1], "spread": [3.2, 2.6, 2.1]}, "other_reactions": [{"equation": "N–H* + SiH₃(NSi₂H₆) → N–SiH₃* + disilazane", "r²SCAN+rVV10": {"top_eV": 0.32, "reaction_energy_with_the_by_product_in_the_gas_eV": -0.24}}]}}, "inhibitor_on_the_clean_surfaces": {"W(110)": {"cell": "1.13 nm², 64 atoms before the gas, 3×3 k-points and 510 eV", "whole_molecule": {"held_by": "1 bond between its N and the face's W", "shortest_distances_Å": {"its N to the face's W": 2.41}, "its_most_stretched_bond": "Si–N, by 6%", "bader_charge_of_the_bound_molecule_e": -0.08, "binding_energy_eV": {"r²SCAN+rVV10": -1.38, "rev-vdW-DF2": -1.11, "optB88-vdW": -1.14, "spread": "0.27 eV (20%)"}, "vibrations": "calculated", "desorption": {"log10_prefactor_per_second_at_250_C": 19.1, "log10_rate_constant_per_second": {"r²SCAN+rVV10": [3.1, 6.2, 8.3], "rev-vdW-DF2": [6.4, 8.8, 10.5], "optB88-vdW": [6.1, 8.6, 10.2], "spread": [3.3, 2.6, 2.2]}}}, "fastest_reaction_by_r²SCAN+rVV10_at_250_C": {"equation": "SiMe₃(NMe₂) → C₅H₁₄NSi* + H*, by C–H scission", "doubts": ["Some of these results are doubtful; see the notes after them."], "sort": "scission of one of its C–H bonds", "lengths_at_its_top_Å": {"C–H, parting": 1.39}, "bader_charge_of_the_gas's_atoms_at_its_end_e": -1.13, "barrier_eV": {"r²SCAN+rVV10": 0.32, "rev-vdW-DF2": 0.34, "optB88-vdW": 0.43, "spread": "0.11 eV (34%)"}, "top_eV": {"r²SCAN+rVV10": -1.06, "rev-vdW-DF2": -0.76, "optB88-vdW": -0.7, "spread": "0.36 eV (34%)"}, "reaction_energy_eV": {"r²SCAN+rVV10": -2.61, "rev-vdW-DF2": -2.16, "optB88-vdW": -2.03, "spread": "0.58 eV (22%)"}, "vibrations": "calculated", "log10_prefactor_per_second_at_250_C": 12.1, "notes_on_the_results": {"doubts": ["Its reaction energy is that of a lower form of the product, to which no way was calculated."]}}, "log10_rate_of_the_fastest_reaction_per_site_per_second": {"r²SCAN+rVV10": [5.4, 5.3, 5.3], "rev-vdW-DF2": [5.4, 5.3, 4.8], "optB88-vdW": [5.4, 5.2, 4.4], "spread": [0.0, 0.1, 0.9]}, "other_reactions": [{"equation": "SiMe₃(NMe₂) → SiMe₃* + NMe₂*", "doubts": ["Some of these results are doubtful; see the notes after them."], "r²SCAN+rVV10": {"reaction_energy_eV": -2.57}, "notes_on_the_results": {"doubts": ["No path was found.", "On its path the molecule comes near its periodic image, so the values include that contact."]}}]}, "Si₃N₄": {"cell": "1.16 nm², 105 atoms before the gas, 1×1 k-points and 510 eV", "whole_molecule": {"held_by": "1 hydrogen bond between its N and the face's H", "shortest_distances_Å": {"its N to the face's H": 2.12}, "bader_charge_of_the_bound_molecule_e": 0.01, "binding_energy_eV": {"r²SCAN+rVV10": -0.71, "rev-vdW-DF2": -0.63, "optB88-vdW": -0.85, "HSE06-D3(BJ)": -0.76, "ωB97M-V": -0.79, "spread": "0.22 eV (31%)"}, "vibrations": "calculated", "desorption": {"log10_prefactor_per_second_at_250_C": 17.7, "log10_rate_constant_per_second": {"r²SCAN+rVV10": [10.6, 12.0, 12.9], "rev-vdW-DF2": [11.5, 12.8, "at once"], "optB88-vdW": [9.0, 10.7, 11.8], "HSE06-D3(BJ)": [10.0, 11.5, 12.5], "ωB97M-V": [9.7, 11.3, 12.3], "spread": [2.5, 2.1, null]}}}, "fastest_reaction_by_r²SCAN+rVV10_at_250_C": {"equation": "N–H* + SiMe₃(NMe₂) → N–SiMe₃* + HNMe₂", "sort": "exchange of its NMe₂ with the face's N–H", "lengths_at_its_top_Å": {"N–H, parting": 1.58, "H–N, forming": 1.1, "Si–N, forming": 2.41}, "barrier_eV": {"r²SCAN+rVV10": 1.38, "rev-vdW-DF2": 1.32, "optB88-vdW": 1.37, "HSE06-D3(BJ)": 1.37, "ωB97M-V": 1.45, "spread": "0.13 eV (9%)"}, "top_eV": {"r²SCAN+rVV10": 0.67, "rev-vdW-DF2": 0.69, "optB88-vdW": 0.52, "HSE06-D3(BJ)": 0.61, "ωB97M-V": 0.66, "spread": "0.17 eV (25%)"}, "reaction_energy_with_the_by_product_in_the_gas_eV": {"r²SCAN+rVV10": -0.42, "rev-vdW-DF2": -0.34, "optB88-vdW": -0.43, "HSE06-D3(BJ)": -0.54, "ωB97M-V": -0.44, "spread": "0.20 eV (48%)"}, "desorption_barrier_of_the_by_product_eV": {"r²SCAN+rVV10": 0.5, "rev-vdW-DF2": 0.45, "optB88-vdW": 0.59, "HSE06-D3(BJ)": 0.53, "ωB97M-V": 0.55, "spread": "0.14 eV (28%)"}, "vibrations": "calculated", "log10_prefactor_per_second_at_250_C": 11.4}, "log10_rate_of_the_fastest_reaction_per_site_per_second": {"r²SCAN+rVV10": [-9.9, -8.2, -7.1], "rev-vdW-DF2": [-10.1, -8.4, -7.2], "optB88-vdW": [-8.0, -6.8, -5.9], "HSE06-D3(BJ)": [-9.2, -7.7, -6.6], "ωB97M-V": [-9.8, -8.1, -7.0], "spread": [2.1, 1.6, 1.3]}}}, "inhibitor_layers": {"W(110)": {"form": "a layer of SiC₅H₁₄N from SiMe₃(NMe₂), held by C–W and N–W bonds (SiMe₃(NMe₂) → SiC₅H₁₄N* + ½ H₂)", "molecules_in_the_cell": 3, "molecules_per_nm2": 2.0, "height_Å": 5.4, "bonds_to_the_face": {"Si–W": {"for_each_molecule": 0.3, "mean_Å": 3.18}, "C–W": {"for_each_molecule": 2.3, "mean_Å": 2.36}, "N–W": {"for_each_molecule": 1.0, "mean_Å": 2.4}}, "share_of_the_face_hidden_from_above": 0.84, "widest_opening_from_above_Å": 1.4, "widest_opening_with_one_missing_Å": 7.0, "energy_of_adding_the_first_eV": {"r²SCAN+rVV10": -1.63, "rev-vdW-DF2": -1.39, "optB88-vdW": -1.34, "spread": "0.29 eV (18%)"}, "loss_by_heat": {"equation": "C₅H₁₄NSi* → CH₂* + C₄H₁₂NSi*", "doubts": ["Only the scission of one of each molecule's Si–C bonds was searched. Its other bonds may part far sooner.", "Some of these results are doubtful; see the notes after them."], "top_eV": {"r²SCAN+rVV10": 0.15, "rev-vdW-DF2": 0.16, "optB88-vdW": 0.23, "spread": "0.08 eV (53%)"}, "reaction_energy_eV": {"r²SCAN+rVV10": -0.3, "rev-vdW-DF2": -0.24, "optB88-vdW": -0.12, "spread": "0.18 eV (60%)"}, "vibrations": "calculated and estimated", "log10_rate_of_crossing_its_top_per_molecule_per_second": {"r²SCAN+rVV10": [10.7, 11.0, 11.3], "rev-vdW-DF2": [10.5, 10.9, 11.1], "optB88-vdW": [9.7, 10.2, 10.6], "spread": [1.0, 0.8, 0.7]}, "notes_on_the_results": {"doubts": ["By r²SCAN+rVV10 at 250 °C its product mostly falls back, so its rate of crossing is an upper limit on its decomposing by this path.", "In C₅H₁₄NSi* → CH₂* + C₄H₁₂NSi* nothing was followed to the gas. Its products lie where the path ended, which may be far above their lowest places. So the molecule may decompose nearly as fast as it crosses that top."]}}, "loss_by_NH₃": {"equation": "C₅H₁₄NSi* + NH₃ → SiMe₃(NMe₂) + NH₂*", "doubts": ["Some of these results are doubtful; see the notes after them."], "top_eV": {"r²SCAN+rVV10": 0.7, "rev-vdW-DF2": 0.78, "optB88-vdW": 0.82, "spread": "0.12 eV (17%)"}, "reaction_energy_with_the_by_product_in_the_gas_eV": {"r²SCAN+rVV10": 0.1, "rev-vdW-DF2": 0.0, "optB88-vdW": 0.05, "spread": "0.10 eV (100%)"}, "vibrations": "calculated", "log10_rate_per_molecule_per_second": {"r²SCAN+rVV10": [-6.5, -5.1, -4.0], "rev-vdW-DF2": [-7.6, -5.9, -4.7], "optB88-vdW": [-8.1, -6.3, -5.1], "spread": [1.6, 1.2, 1.1]}, "notes_on_the_results": {"doubts": ["This is of NH₃'s binding. The face has rearranged under the bound molecule, in that 1 of its W–N bonds parted. The binding includes that, and no barrier to it was searched for.", "The layer is crowded, in that its weakest molecule gains 0.3 eV less than a lone one in r²SCAN+rVV10. Any one molecule's loss can relieve that, so a fast loss may only thin the layer."]}}}, "Si₃N₄": {"no_layer": "No layer was built, since by r²SCAN+rVV10 the whole molecule leaves within a second even at 100 °C, and no reaction that was found would leave a lasting product within an hour at 1 kPa and up to 400 °C."}}, "precursor_on_a_full_layer": {"W(110)": {"note": "These take the layer as given, though r²SCAN+rVV10 doesn't show it to stay at 150 or 250 or 350 °C.", "cell": "1.48 nm², with 147 atoms in the slab and its layer, 2×2 k-points and a cutoff of 510 eV", "doubts": ["Some of these results are doubtful; see the notes after them."], "not_searched": ["No further reaction was searched, since in the learned potential the precursor reacts freely with the face itself."], "whole_molecule": {"held_by": "bonding of its Si to the face's W and bonding of its H to the face's W", "shortest_distances_Å": {"its Si to the face's W": 2.47}, "height_of_its_Si_above_the_undisturbed_layer's_highest_heavy_atom_Å": -3.0, "bader_charge_of_the_bound_molecule_e": -0.94, "binding_energy_eV": {"r²SCAN+rVV10": -2.94, "rev-vdW-DF2": -2.44, "optB88-vdW": -2.39, "spread": "0.55 eV (19%)"}, "vibrations": "estimated", "desorption": {"log10_prefactor_per_second_at_250_C": 21.6, "log10_rate_constant_per_second": {"r²SCAN+rVV10": [-13.2, -6.5, -2.0], "rev-vdW-DF2": [-7.2, -1.7, 2.0], "optB88-vdW": [-6.7, -1.3, 2.4], "spread": [6.5, 5.2, 4.4]}}}, "fastest_reaction_by_r²SCAN+rVV10_at_250_C": {"equation": "SiH₃(NSi₂H₆) → SiH₂(NSi₂H₆)* + H*", "doubts": ["Some of these results are doubtful; see the notes after them."], "sort": "scission of its Si–H bond", "lengths_at_its_top_Å": {"Si–H, parting": 1.9}, "barrier_eV": {"r²SCAN+rVV10": 0.02, "rev-vdW-DF2": 0.01, "optB88-vdW": 0.01, "spread": "0.01 eV"}, "top_eV": {"r²SCAN+rVV10": -2.92, "rev-vdW-DF2": -2.43, "optB88-vdW": -2.38, "spread": "0.54 eV (18%)"}, "reaction_energy_eV": {"r²SCAN+rVV10": -3.26, "rev-vdW-DF2": -2.76, "optB88-vdW": -2.72, "spread": "0.54 eV (17%)"}, "vibrations": "from the clean face and estimated", "notes_on_the_results": {"doubts": ["The search moved inhibitors by up to 2.6 Å across the face, and the energies include that. No barrier to those moves was calculated, so the layer may block more than this shows."]}}, "log10_rate_of_the_fastest_reaction_per_site_per_second": {"r²SCAN+rVV10": [4.4, 4.3, 4.3], "rev-vdW-DF2": [4.4, 4.3, 4.3], "optB88-vdW": [4.4, 4.3, 4.3], "spread": [0.0, 0.0, 0.0]}, "notes_on_the_results": {"doubts": ["The search moved inhibitors by up to 2.7 Å across the face, and the energies include that. No barrier to those moves was calculated, so the layer may block more than this shows."]}}}, "precursor_on_a_layer_with_one_molecule_missing": {"W(110)": {"note": "These take the layer as given, though r²SCAN+rVV10 doesn't show it to stay at 150 or 250 or 350 °C.", "cell": "1.48 nm², with 126 atoms in the slab and its layer, 2×2 k-points and a cutoff of 510 eV", "not_searched": ["No further reaction was searched, since in the learned potential the precursor reacts freely with the face itself."], "whole_molecule": {"held_by": "bonding of its Si to the face's W, bonding of its H to the face's W and bonding of its N to the face's W", "shortest_distances_Å": {"its Si to the face's W": 2.51}, "height_of_its_Si_above_the_undisturbed_layer's_highest_heavy_atom_Å": -2.8, "bader_charge_of_the_bound_molecule_e": -1.84, "binding_energy_eV": {"r²SCAN+rVV10": -6.86, "rev-vdW-DF2": -6.01, "optB88-vdW": -5.45, "spread": "1.41 eV (21%)"}, "vibrations": "estimated", "desorption": {"log10_prefactor_per_second_at_250_C": 21.6, "log10_rate_constant_per_second": {"r²SCAN+rVV10": [-61.5, -45.6, -34.9], "rev-vdW-DF2": [-51.3, -37.4, -27.9], "optB88-vdW": [-44.7, -32.0, -23.4], "spread": [16.8, 13.6, 11.5]}}}, "fastest_reaction_by_r²SCAN+rVV10_at_250_C": {"equation": "SiH₃(NSi₂H₆) → its products* (Si–H parted)", "doubts": ["Some of these results are doubtful; see the notes after them."], "sort": "the reaction of a pose as DFT relaxed it", "reaction_energy_eV": {"r²SCAN+rVV10": -7.1, "rev-vdW-DF2": -6.28, "optB88-vdW": -5.76, "spread": "1.34 eV (19%)"}, "vibrations": "estimated", "notes_on_the_results": {"doubts": ["No barrier was found on the path to its product, so its rate is an upper limit.", "That nothing hinders its way from the gas is the learned potential's finding alone."]}}, "log10_rate_of_the_fastest_reaction_per_site_per_second": {"r²SCAN+rVV10": [4.4, 4.3, 4.3], "rev-vdW-DF2": [4.4, 4.3, 4.3], "optB88-vdW": [4.4, 4.3, 4.3], "spread": [0.0, 0.0, 0.0]}, "other_reactions": [{"equation": "SiH₃(NSi₂H₆) → SiH₂(NSi₂H₆)* + H*", "r²SCAN+rVV10": {"top_eV": -6.79, "reaction_energy_eV": -7.21}}]}}, "comparison": {"about": "These are calculated steps on ideal slabs, and no forecast of whether or where a film grows, even where the methods agree. A rule that we built on such steps called 22 of 50 published cases of selective deposition rightly (44%), where always saying “no selectivity” gets 25. What follows comes from the same states as the rates above. The precursor's uptake is how often an empty site gains it for at least a second. Where the bound molecule stays that long, every collision is assumed to count, less any that a calculated saddle before that state turns back. Otherwise it's the collisions times the chance of its likeliest reaction that leaves its central atom there. It has a range where a product can fall back or carry that atom off, or where the whole molecule, if it ignored its neighbours, would fill most sites but leaves within a second, as the further step that uses that state up takes a second or no time. Where r²SCAN+rVV10 has a by-product leave within that second, its calculated exit is the further step, and gives no range. By our own criterion the inhibitor stays where a lone molecule takes the layer's form within 100 s at 100 Pa, and then can't return to the gas within a second. A form that loses an H to a metal, or an acidic one to a bare metallic nitride's N or a metal's adsorbed O (whose hop to the metal is assumed), stays instead unless it's over 0.2 eV uphill in free energy, with that H adsorbed or gone as H₂ at 0.1 Pa, and always where we lack the H's energy. The layer is then taken to be complete, unless heat removes one of its molecules, or takes one over the top of a scission on a metal (other than a β hydrogen's), within a second, which may only thin it, and the precursor then has no rate. Nor has it where a form that wouldn't last crosses such a top, or loses one of two fragments other than H, sooner than it returns to the gas. Otherwise, where no form stays the surface is taken to be clean, though a few molecules may still break there, and where only another form does, whose layer wasn't calculated, the precursor has no rate. A layer is full by our own cut-off on what a further molecule gains, and a missing molecule's site is as it was before the inhibitor came. Further bonds, cross-links and reactions of a molecule's leftover ligands are left out, and only a few sorts of loss were searched. A form that has given off a by-product is assumed not to return, though on a hydroxylated oxide it might, by taking a neighbouring OH's proton.", "the_inhibitor's_fate": {"W(110)": {"note": "These leave out a possible way of decomposing, which wasn't searched.", "r²SCAN+rVV10": ["thins or decomposes", "thins or decomposes", "thins or decomposes"], "rev-vdW-DF2": ["thins or decomposes", "thins or decomposes", "thins or decomposes"], "optB88-vdW": ["thins or decomposes", "thins or decomposes", "thins or decomposes"]}, "Si₃N₄": {"r²SCAN+rVV10": ["reacts too slowly to stay", "reacts too slowly to stay", "reacts too slowly to stay"], "rev-vdW-DF2": ["reacts too slowly to stay", "reacts too slowly to stay", "reacts too slowly to stay"], "optB88-vdW": ["reacts too slowly to stay", "reacts too slowly to stay", "reacts too slowly to stay"], "HSE06-D3(BJ)": ["reacts too slowly to stay", "reacts too slowly to stay", "reacts too slowly to stay"], "ωB97M-V": ["reacts too slowly to stay", "reacts too slowly to stay", "reacts too slowly to stay"]}}, "log10_of_the_precursor's_uptake_on_W(110)_over_that_on_Si₃N₄": {"without the inhibitor": {"r²SCAN+rVV10": [9.0, 8.3, 7.8], "rev-vdW-DF2": [9.9, 9.0, 8.4], "optB88-vdW": [8.4, 7.8, 7.4], "spread": [1.5, 1.2, 1.0]}}, "at_250_C": {"the inhibitor": "By r²SCAN+rVV10, on W(110) the inhibitor thins or decomposes, and on Si₃N₄ it reacts too slowly to stay. On W(110) heat breaks up a better-held molecule of the layer in very roughly 10^-11 s (C₅H₁₄NSi* → CH₂* + C₄H₁₂NSi*, -0.3 eV), though its fragments may rejoin. What that leaves can differ from the calculated gap.", "without the inhibitor": "By r²SCAN+rVV10, on W(110) the precursor binds by 6.9 eV and stays, and is assumed to be taken up at every collision, which is an upper limit, as any barrier on its way in is left out. On Si₃N₄ the precursor is taken up by reacting (N–H* + SiH₃(NSi₂H₆) → N–SiH₂(NSi₂H₆)* + H₂), at about 10^-4 s⁻¹. On Si₃N₄ that reaction may have an easier way than the one that is given, so the rate may be too low. Its calculated uptake is at least tenfold faster on W(110) by all 3 methods."}}, "run_times": {"about": "Measured hours of all the calculations that this pair draws on, most of which other records share. A card is a GPU.", "programs": ["dft", "dft", "PET-MAD-S 1.6.0", "simple-dftd3 1.7"], "r²SCAN+rVV10": {"core_hours": 1037.75}, "rev-vdW-DF2": {"core_hours": 87.0}, "optB88-vdW": {"core_hours": 126.96}, "HSE06-D3(BJ)": {"core_hours": 13.97, "card_hours": 0.02}, "ωB97M-V": {"core_hours": 25.55, "card_hours": 0.05}, "searches, and other runs": {"core_hours": 329.92, "card_hours": 0.17}}}